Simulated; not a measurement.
{"material": "amorphous C₅₆Si₃₅H₉ at 2.384 g/cm³", "family": "covalent amorphous films", "design": {"base": "C", "second": "Si", "second_percent": 35, "third": "H", "third_percent": 9, "fourth": null, "fourth_percent": 0, "packing": 91}, "nominal_atomic_percent": {"C": 56.0, "H": 9.0, "Si": 35.0}, "method": "One cell of this glass, which learned potentials quenched from the melt and DFT then relaxed. One cell's values scatter about the glass's. Springs hindered gas molecules from forming while it was hot, and where there is Si they also hinder any O from bonding to C or H. The density is an input. So fast a quench leaves far more dangling bonds than a real film has, and the composition may really crystallise or unmix. VASP then calculated the cells in r²SCAN+rVV10 at one k-point, without spin. A cell counts as relaxed if no force is over 0.15 eV/Å. A learned potential proposes how the ions follow a strain or a field, and directions in which it slides are pinned. That can leave one cell's modulus a fifth too high. The moduli are Voigt's averages, an upper bound. Neighbours are counted within 0.4 Å of the sum of their covalent radii but not across four-membered rings, and their means are over the atoms other than hydrogen. The mean bond length averages each kind of bond's median, and leaves out bonds to hydrogen. The formation energy is from the elements' crystals and molecules, whose runs had their own cutoff and k-meshes, with no correction. The electrons' responses are plain r²SCAN's. The spectrum is of independent electrons on a finer mesh, with the empty bands raised by HSE06's shift. The index is at 633 nm, from ε∞ in a finite field, with that spectrum's dispersion. A defect's absorption can pull a cell's index below √ε∞.", "check_against_measurements": {"summary": "Against measurements on deposited films, at their measured densities, this method's mean error, and its root-mean-square error in a change, were: Young's modulus 15% high and 31% (9 cases, and 4 with no value); index 31% high and 76% (10 cases, and 7 with no value); dielectric constant κ 4% low and 23% (13 cases, and 1 with no value). Over amorphous materials of all sorts, they were 1% high and 2% for 50 bond lengths, and 1% high and 13% for 53 coordination numbers. The index did no better than predicting no change. No formation energy or thermal conductivity was compared.", "properties": {"Young's modulus": {"bar": "missed, with an error in a change of 31%, against a bar of 22% and 143% for predicting no change", "least_change_taken_as_resolved": "37%"}, "dielectric constant κ": {"bar": "missed, with an error in a change of 23%, against a bar of 15% and 40% for predicting no change", "least_change_taken_as_resolved": "27%"}, "mean bond length": {"bar": "missed, with an error in a change of 2.7% among films, against a bar of 2% and 22% for predicting no change", "least_change_taken_as_resolved": "4%"}, "mean coordination number": {"bar": "missed, with an error in a change of 13% (15% among films), against a bar of 10% and 69% for predicting no change", "least_change_taken_as_resolved": "17%"}}, "failed": {"refractive index": "an error in a change of 76%, against a bar of 3.5% and 18% for predicting no change"}}, "atoms_in_the_cell": {"C": 61, "H": 10, "Si": 38}, "density_g_per_cm3": 2.384, "youngs_modulus_gpa": 215.303, "mean_coordination": 3.939, "mean_bond_length_angstrom": 1.863, "formation_energy_ev_per_atom": 0.338, "pressure_gpa": -5.745, "bulk_modulus_gpa": 108.381, "shear_modulus_gpa": 92.096, "hse06_gap_between_levels_at_gamma_ev": 0.585, "failures": ["It gave no response to a field. Its Born charges missed their sum rule by over 0.1 e an atom, as a stalled run's can, and it is left out."], "structure_from_the_learned_potential": {"cubic_cell_side_angstrom": 10.803, "positions_angstrom": {"C": [[9.179, 7.154, 9.494], [7.879, 10.124, 9.955], [8.631, 8.462, 1.695], [3.383, 7.628, 4.958], [5.328, 7.405, 0.283], [6.399, 6.902, 7.73], [0.204, 4.822, 10.001], [5.301, 5.959, 8.357], [0.986, 8.978, 3.024], [5.598, 4.083, 0.208], [2.526, 0.321, 3.336], [8.463, 1.203, 4.731], [5.803, 4.271, 6.65], [7.446, 4.499, 8.61], [0.911, 3.059, 3.074], [1.309, 10.446, 2.806], [3.101, 5.007, 1.342], [1.284, 6.666, 3.331], [2.254, 7.047, 5.525], [5.389, 9.602, 6.799], [5.589, 10.099, 1.48], [2.546, 0.07, 2.029], [8.367, 2.485, 0.018], [1.288, 2.756, 4.35], [6.711, 9.695, 9.232], [8.365, 8.331, 6.487], [3.338, 2.787, 8.723], [0.269, 6.832, 0.992], [6.522, 9.107, 4.02], [6.854, 0.188, 1.85], [10.438, 2.417, 2.588], [6.298, 6.693, 6.12], [7.378, 3.331, 2.901], [4.066, 6.022, 7.364], [4.179, 10.61, 9.997], [0.721, 3.678, 0.172], [9.982, 0.328, 0.83], [6.885, 1.262, 4.926], [10.539, 9.793, 0.257], [0.408, 6.01, 2.321], [1.281, 6.393, 4.671], [6.637, 5.188, 5.771], [7.928, 6.388, 3.804], [1.988, 3.659, 5.288], [4.275, 4.71, 6.495], [6.195, 1.818, 8.275], [5.678, 7.149, 1.755], [9.035, 0.12, 3.8], [9.713, 4.451, 4.679], [1.375, 7.506, 8.724], [0.659, 4.331, 8.59], [0.655, 5.345, 7.417], [4.617, 1.908, 2.362], [2.086, 7.882, 2.846], [9.05, 6.939, 6.766], [3.001, 5.361, 10.59], [4.234, 2.286, 5.524], [3.508, 7.83, 3.491], [4.811, 4.723, 3.388], [5.973, 4.548, 8.139], [8.49, 5.396, 1.265]], "H": [[2.248, 7.797, 1.768], [0.148, 3.389, 8.324], [1.59, 8.55, 8.949], [8.95, 1.197, 5.718], [0.773, 1.901, 4.8], [0.618, 9.885, 10.43], [0.526, 8.884, 4.013], [3.171, 1.726, 8.934], [9.085, 9.141, 6.367], [3.164, 10.389, 9.659]], "Si": [[5.225, 8.688, 2.76], [8.508, 5.569, 5.556], [9.482, 5.49, 2.996], [2.231, 6.502, 7.365], [8.019, 6.229, 8.341], [3.165, 3.137, 6.806], [9.015, 8.839, 10.449], [4.149, 0.428, 1.101], [6.585, 4.82, 3.9], [4.862, 5.879, 10.224], [4.194, 6.207, 2.518], [8.112, 0.601, 0.429], [10.474, 6.895, 8.007], [6.418, 1.695, 2.974], [9.032, 2.868, 3.801], [7.912, 9.844, 2.877], [7.571, 6.93, 1.988], [6.826, 8.712, 7.656], [5.773, 10.457, 5.102], [0.577, 4.895, 5.558], [1.386, 4.37, 1.844], [9.717, 5.947, 10.786], [4.662, 7.614, 6.291], [5.16, 3.196, 9.187], [4.02, 1.089, 4.104], [5.4, 9.169, 10.613], [5.466, 0.051, 8.527], [7.429, 3.865, 0.998], [7.324, 7.807, 5.005], [7.718, 2.789, 9.077], [10.221, 2.287, 0.661], [5.956, 2.358, 6.292], [1.431, 6.411, 10.33], [2.139, 3.859, 9.676], [3.816, 4.083, 4.818], [10.406, 0.552, 2.68], [4.489, 3.709, 1.755], [10.544, 8.505, 1.614]]}}, "structure_relaxed_by_dft": {"cubic_cell_side_angstrom": 10.803, "positions_angstrom": {"C": [[9.179, 7.156, 9.505], [7.854, 10.112, 10.001], [8.617, 8.477, 1.673], [3.385, 7.646, 4.956], [5.22, 7.421, 0.302], [6.394, 6.893, 7.72], [0.201, 4.819, 9.998], [5.305, 5.957, 8.358], [0.983, 9.0, 3.052], [5.596, 4.066, 0.209], [2.537, 0.321, 3.311], [8.48, 1.215, 4.738], [5.802, 4.273, 6.651], [7.445, 4.501, 8.624], [0.926, 3.045, 3.083], [1.3, 10.467, 2.809], [3.099, 5.001, 1.311], [1.279, 6.673, 3.329], [2.26, 7.053, 5.523], [5.417, 9.637, 6.825], [5.556, 10.106, 1.509], [2.518, 0.098, 1.987], [8.374, 2.498, 0.018], [1.284, 2.733, 4.361], [6.789, 9.728, 9.2], [8.388, 8.336, 6.485], [3.35, 2.757, 8.72], [0.267, 6.826, 0.991], [6.518, 9.112, 4.029], [6.837, 0.205, 1.868], [10.428, 2.434, 2.571], [6.305, 6.685, 6.105], [7.379, 3.336, 2.901], [4.07, 6.005, 7.362], [4.206, 10.634, 9.975], [0.734, 3.646, 0.166], [9.984, 0.322, 0.823], [6.902, 1.286, 4.928], [10.549, 9.772, 0.246], [0.407, 5.995, 2.318], [1.29, 6.39, 4.671], [6.64, 5.172, 5.766], [7.915, 6.396, 3.803], [1.985, 3.642, 5.312], [4.286, 4.707, 6.495], [6.218, 1.82, 8.266], [5.701, 7.149, 1.76], [9.043, 0.122, 3.794], [9.719, 4.445, 4.663], [1.383, 7.513, 8.711], [0.63, 4.301, 8.585], [0.638, 5.337, 7.419], [4.609, 1.911, 2.364], [2.065, 7.902, 2.848], [9.066, 6.926, 6.77], [2.998, 5.342, 10.55], [4.24, 2.269, 5.522], [3.495, 7.832, 3.473], [4.8, 4.708, 3.374], [5.971, 4.55, 8.139], [8.486, 5.398, 1.273]], "H": [[2.223, 7.831, 1.763], [0.079, 3.373, 8.333], [1.644, 8.55, 8.942], [8.961, 1.205, 5.735], [0.731, 1.902, 4.822], [0.612, 9.871, 10.395], [0.534, 8.903, 4.048], [3.154, 1.695, 8.916], [9.118, 9.143, 6.364], [3.181, 10.439, 9.632]], "Si": [[5.209, 8.685, 2.769], [8.516, 5.555, 5.546], [9.476, 5.482, 3.0], [2.238, 6.488, 7.364], [8.026, 6.235, 8.338], [3.189, 3.122, 6.816], [9.023, 8.8, 10.491], [4.135, 0.457, 1.12], [6.577, 4.798, 3.9], [4.825, 5.862, 10.217], [4.19, 6.21, 2.503], [8.112, 0.634, 0.482], [10.483, 6.906, 8.022], [6.406, 1.708, 3.002], [9.037, 2.865, 3.786], [7.899, 9.85, 2.883], [7.58, 6.93, 1.984], [6.852, 8.691, 7.654], [5.78, 10.475, 5.112], [0.578, 4.886, 5.557], [1.38, 4.367, 1.838], [9.714, 5.934, 10.794], [4.665, 7.612, 6.278], [5.168, 3.19, 9.193], [4.013, 1.07, 4.106], [5.317, 9.183, 10.682], [5.478, 0.063, 8.512], [7.418, 3.87, 0.997], [7.339, 7.821, 5.008], [7.766, 2.789, 9.051], [10.226, 2.286, 0.652], [5.974, 2.358, 6.29], [1.427, 6.39, 10.315], [2.128, 3.826, 9.653], [3.814, 4.094, 4.823], [10.412, 0.557, 2.668], [4.484, 3.702, 1.753], [10.572, 8.506, 1.626]]}}, "run_times": ["melt and quenches on learned NEPs in LAMMPS, and an anneal on PET-MAD-S 1.6, 6 runs (109 to 111 atoms): 5,133 to 5,765 s each on 4 vCPUs (AMD EPYC).", "r²SCAN+rVV10 relaxation in VASP, 6 runs (109 to 111 atoms): 401 to 1,188 s each on 16 vCPUs (AMD EPYC, Intel Xeon).", "r²SCAN response to a field in VASP, 3 runs (109 atoms): 863 to 2,049 s each on 16 vCPUs (AMD EPYC, Intel Xeon).", "a step, with no result: 9,388 s on 16 vCPUs (AMD EPYC).", "r²SCAN+rVV10 elastic constants in VASP, 6 runs (109 to 111 atoms): 977 to 1,492 s each on 16 vCPUs (AMD EPYC).", "HSE06 levels in VASP, 4 runs (109 atoms): 80 to 166 s each on 16 vCPUs (AMD EPYC, Intel Xeon).", "r²SCAN optical spectrum in VASP, 4 runs (109 atoms): 394 to 432 s each on 16 vCPUs (AMD EPYC, Intel Xeon).", "r²SCAN+rVV10 force constants in VASP, with no result: 382 s on 16 vCPUs (Intel Xeon).", "r²SCAN+rVV10 force constants in VASP (109 atoms): 1,314 s on 16 vCPUs (AMD EPYC).", "r²SCAN response to a field in VASP, with no result: 187 s on 16 vCPUs (AMD EPYC)."]}